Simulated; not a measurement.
{"formula": "YUAsO", "space_group": "P4/nmm", "property": "relaxed structure and formation energy", "method": {"name": "r²SCAN", "program": "dft", "known_error": "On compounds of Pa to Cm in our tests, with or without rVV10, it missed over 50 measured formation enthalpies by 0.07 to 0.08 eV per atom and 147 volumes by 2.2% on average. Its competing phases and elements may have used any of our builds. Put on one zero, their energies agreed within 0.13 meV per atom in nine of ten, but about one magnetic run in fifty ended in another state."}, "notes": ["The values with spin–orbit coupling rest on a further run, with no atom moved and the spins started along c. All the others leave it out. With Pa to Cm we haven't tested the coupling's effect on the formation energy against measurement, and it can differ much between functionals and between programs.", "The hull is built from a list of measured and predicted phases of these elements, in the same method. Most of those were relaxed by a learned potential and then loosely by DFT, which in a few left the potential's cell as it was.", "In our tests the cohesive energies of 22 transition metals missed by 0.4 eV per atom on average, and a compound carries its elements' errors in proportion.", "In our tests the cohesive energies of Th to Cm missed by up to 1 eV per atom.", "The states at the Fermi level are averaged over about 0.1 eV.", "Our list of phases has no other structure of this formula, so none was compared.", "A partly filled 5f shell has several states in r²SCAN, and a calculation can end in one that is up to 0.1 eV per atom above the lowest, with another gap and another ranking of the magnetic orders. In our tests, r²SCAN's volumes for metals with moments on uranium ran from 4% too small to 7% too large.", "The moments on uranium are the spins alone, without the orbital moment, which opposes the spin and is usually as large or larger. The real moments on uranium, and their order, may be quite different, and in many such metals they vanish.", "Uranium has no stable isotope, so this crystal is radioactive.", "DFT can miss strong correlation in the 5f bands of uranium, so the real states at the Fermi level may be quite different.", "r²SCAN can give a metal moments that are too large, or that the real one lacks, and can choose the wrong order."], "caution": "Some of these results are doubtful; see the notes after them.", "values": {"formation_energy_eV_per_atom": -1.881, "energy_above_hull_meV_per_atom": 439, "cohesive_energy_eV_per_atom": 5.7, "band_gap_eV": 0.0, "states_at_fermi_level_per_eV_per_atom": 0.59, "unenhanced_sommerfeld_coefficient_mJ_per_K2_per_mol_of_atoms": 1.38, "density_g_per_cm3": 8.55, "volume_Å3_per_atom": 20.29, "magnetic_order": "antiferromagnetic", "kind_of_order_is_decided_in_this_method": false, "net_moment_μB_per_formula_unit": 0.0, "formation_energy_with_spin_orbit_eV_per_atom": -1.87, "band_gap_with_spin_orbit_eV": 0.0, "states_at_fermi_level_with_spin_orbit_per_eV_per_atom": 0.57, "dimensions_of_bonding": 3, "is_polar": false, "nearest_neighbours_Å": {"U–O": 2.4, "Y–As": 2.89}, "neighbours": {"Y": "4 As at 2.89 Å and 4 Y at 3.01 Å [YAs₄ tetrahedron, angles 95 to 117°]", "U": "4 O at 2.40 Å and 4 As at 3.33 Å [1 more As at 3.64 Å]", "As": "4 Y at 2.89 Å and 4 U at 3.33 Å", "O": "4 U at 2.40 Å"}, "shortest_distances_of_other_pairs_Å": {"U–U": 3.74, "Y–U": 3.98}, "lowest_mixture_of_other_formulas": [{"formula": "Y2O3", "space_group": "Ia-3", "share_of_atoms": 0.417, "formation_energy_eV_per_atom": -3.871, "structure_is_from": "the Materials Project"}, {"formula": "YUAs2", "space_group": "R-3m", "share_of_atoms": 0.333, "formation_energy_eV_per_atom": -1.518, "structure_is_by_analogy": true}, {"formula": "UAs", "space_group": "R-3m", "share_of_atoms": 0.167, "formation_energy_eV_per_atom": -1.202, "structure_is_from": "the Materials Project"}, {"formula": "U", "share_of_atoms": 0.083}], "energy_above_that_mixture_meV_per_atom": 439}, "structure": {"origin_choice": 2, "cell": {"a": 4.259, "c": 8.946}, "sites": [["Y", "2a", 0.75, 0.25, 0], ["U", "2c", 0.25, 0.25, 0.376], ["As", "2c", 0.25, 0.25, 0.7823], ["O", "2b", 0.75, 0.25, 0.5]], "relaxed_in": "r²SCAN", "before_relaxation": {"source": "a calculated one from the Open Quantum Materials Database", "space_group": "P4/nmm", "origin_choice": 2, "cell": {"a": 4.439, "c": 8.885}, "sites": [["Y", "2a", 0.75, 0.25, 0], ["U", "2c", 0.25, 0.25, 0.3822], ["As", "2c", 0.25, 0.25, 0.7986], ["O", "2b", 0.75, 0.25, 0.5]]}}, "notes_on_the_results": {"notes": ["DFT reaches this structure both by itself and after a learned potential has taken the relaxation's first steps. No distortion of lower symmetry was looked for, except any that an order of spins or orbitals brings, so the crystal may be unstable against one.", "Through its 4 As, Y shares edges with 4 Y and 4 U, and corners with 4 Y (Y–As–Y 95°) and 8 U. Through its 4 As and 4 O, U shares faces with 4 U, edges with 4 Y and 4 U, and corners with 8 Y and 4 U.", "The formation energy is relative to hcp Y (ferromagnetic in r²SCAN, unlike the real metal; the moments lower that metal by about 40 meV per Y atom), α-U, black As (not its usual form) and O₂ molecules.", "The magnetic order is undecided, since the lowest states are too close to rank with confidence."]}, "run_times": {"relaxation_and_ground_state": ["The learned potential PET-OMat, first guess at the structure, which DFT may not use (8 atoms): 8 s on 4 vCPUs (AMD EPYC).", "r²SCAN single point, 2 runs (8 atoms, spin-polarised): 18 s (64 k-points) and 28 s (294 k-points, light settings) on 4 vCPUs (Intel Xeon).", "r²SCAN single point, 2 runs (16 atoms, spin-polarised, light settings): 11 s (196 k-points) and 42 s (192 k-points) on 16 vCPUs (Intel Xeon).", "r²SCAN relaxation, 2 runs (spin-polarised): 95 s (8 atoms, 294 k-points, 8 steps) and 3.6 min (16 atoms, 256 k-points, 6 steps) on 16 vCPUs (Intel Xeon).", "r²SCAN relaxation (8 atoms, 100 k-points, spin-polarised, 5 steps): 2.1 min on 4 vCPUs (Intel Xeon).", "r²SCAN single point, 9 runs (8 atoms): from 33 s (75 k-points, spin-polarised) to 1.9 min (512 k-points, spin-polarised) on 4 vCPUs (Intel Xeon), summing to 9.6 min.", "r²SCAN single point, 5 runs (spin-polarised): from 24 s (16 atoms, 196 k-points, light settings) to 4.5 min (32 atoms, 128 k-points, light settings) on 16 vCPUs (Intel Xeon), summing to 11 min.", "r²SCAN single point with band energies (16 atoms, 256 k-points, bands at 100 k-points, spin-polarised): 2.3 min on 16 vCPUs (Intel Xeon).", "r²SCAN single point with density of states (16 atoms, 98 k-points, 784-point k-mesh for the density of states, spin-polarised): 72 s on 16 vCPUs (Intel Xeon).", "r²SCAN+SOC single point with density of states (16 atoms, 98 k-points, 784-point k-mesh for the density of states): 1.9 min on 16 vCPUs (Intel Xeon).", "Together these used 6.9 vCPU-hours."]}}